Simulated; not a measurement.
{"series": "Responses to fields and strains: Fluorite oxides with 2 Ce on cation sites, in a cell of 32 formula units, as a (111) film at -3% strain", "what_changes": "the host", "about": "These values are gathered from the members' own records, and the series may have further members that aren't given here. A pair of members is compared in the methods that have both. The methods disagree on it if two put it in opposite orders, each by more than any stated margin, and it's otherwise too close to tell if one is within that margin. Signs are counted likewise. A percentage is null where the mean size is within the margin. Agreement between methods doesn't show that they're right.", "quantities": [{"quantity": "the polar phase's static permittivity normal to the film", "methods_and_checks": ["DFT, for one domain at 0 K, from structures that the learned potential PET-MAD proposed. Each functional has its own relaxations. Against measurements, the static permittivity of stress-free cells in r²SCAN+rVV10 had errors of −31 to +145% (8 values) in HfO2 and its alloys and −11 to +27% (6 values) in ZrO2 and its alloys."], "members": [{"member": "Hf0.5Zr0.5O2", "r²SCAN+rVV10": 25.0, "r²SCAN": 26.0, "PBEsol": 26.6, "LDA": 24.9}, {"member": "HfO2", "r²SCAN+rVV10": 23.1, "r²SCAN": 24.0, "PBEsol": 24.7, "LDA": 23.2}, {"member": "ZrO2", "r²SCAN+rVV10": 27.3, "r²SCAN": 28.4, "PBEsol": 28.9, "LDA": 26.9}], "agreement": {"margin": 0.3, "all methods": {"on_each_member's_sign": {"agree": 3, "disagree": 0}, "on_each_pair's_order": {"agree": 3, "disagree": 0}}, "r²SCAN against r²SCAN+rVV10": {"on_each_member's_sign": {"agree": 3, "disagree": 0}, "on_each_pair's_order": {"agree": 3, "disagree": 0}, "mean_difference": 1.0, "mean_absolute_difference_as_percent_of_the_mean_size": 4.0, "mean_absolute_difference_in_changes_between_members_as_percent_of_their_mean_size": 4.8}, "PBEsol against r²SCAN+rVV10": {"on_each_member's_sign": {"agree": 3, "disagree": 0}, "on_each_pair's_order": {"agree": 3, "disagree": 0}, "mean_difference": 1.6, "mean_absolute_difference_as_percent_of_the_mean_size": 6.4, "mean_absolute_difference_in_changes_between_members_as_percent_of_their_mean_size": 0.0}, "LDA against r²SCAN+rVV10": {"on_each_member's_sign": {"agree": 3, "disagree": 0}, "on_each_pair's_order": {"agree": 3, "disagree": 0}, "mean_difference": -0.133, "mean_absolute_difference_as_percent_of_the_mean_size": 0.8, "mean_absolute_difference_in_changes_between_members_as_percent_of_their_mean_size": 11.9}}}, {"quantity": "the polar phase's e33, in C/m²", "methods_and_checks": ["DFT, for one domain at 0 K, from structures that the learned potential PET-MAD proposed. Each functional has its own relaxations. Signs are for an axis along the polarisation, as counted from the fluorite structure. This quantity wasn't checked against measurements in HfO2 or ZrO2."], "members": [{"member": "Hf0.5Zr0.5O2", "r²SCAN+rVV10": -2.42, "r²SCAN": -2.12, "PBEsol": -2.31, "LDA": -2.69}, {"member": "HfO2", "r²SCAN+rVV10": -2.13, "r²SCAN": -1.87, "PBEsol": -2.04, "LDA": -2.31}, {"member": "ZrO2", "r²SCAN+rVV10": -2.95, "r²SCAN": -2.6, "PBEsol": -2.84, "LDA": -3.39}], "agreement": {"margin": 0.015, "all methods": {"on_each_member's_sign": {"agree": 3, "disagree": 0}, "on_each_pair's_order": {"agree": 3, "disagree": 0}}, "r²SCAN against r²SCAN+rVV10": {"on_each_member's_sign": {"agree": 3, "disagree": 0}, "on_each_pair's_order": {"agree": 3, "disagree": 0}, "mean_difference": 0.303, "mean_absolute_difference_as_percent_of_the_mean_size": 12.1, "mean_absolute_difference_in_changes_between_members_as_percent_of_their_mean_size": 11.0}, "PBEsol against r²SCAN+rVV10": {"on_each_member's_sign": {"agree": 3, "disagree": 0}, "on_each_pair's_order": {"agree": 3, "disagree": 0}, "mean_difference": 0.103, "mean_absolute_difference_as_percent_of_the_mean_size": 4.1, "mean_absolute_difference_in_changes_between_members_as_percent_of_their_mean_size": 2.4}, "LDA against r²SCAN+rVV10": {"on_each_member's_sign": {"agree": 3, "disagree": 0}, "on_each_pair's_order": {"agree": 3, "disagree": 0}, "mean_difference": -0.297, "mean_absolute_difference_as_percent_of_the_mean_size": 11.9, "mean_absolute_difference_in_changes_between_members_as_percent_of_their_mean_size": 31.7}}}, {"quantity": "the polar phase's d33 with its plane clamped, in pm/V", "methods_and_checks": ["DFT, for one domain at 0 K, from structures that the learned potential PET-MAD proposed. Each functional has its own relaxations. Signs are for an axis along the polarisation, as counted from the fluorite structure. This quantity wasn't checked against measurements in HfO2 or ZrO2."], "members": [{"member": "Hf0.5Zr0.5O2", "r²SCAN+rVV10": -5.02, "r²SCAN": -5.72, "PBEsol": -5.14, "LDA": -4.53}, {"member": "HfO2", "r²SCAN+rVV10": -3.97, "r²SCAN": -4.56, "PBEsol": -4.13, "LDA": -3.51}, {"member": "ZrO2", "r²SCAN+rVV10": -6.5, "r²SCAN": -7.49, "PBEsol": -6.69, "LDA": -6.24}], "agreement": {"margin": 0.05, "all methods": {"on_each_member's_sign": {"agree": 3, "disagree": 0}, "on_each_pair's_order": {"agree": 3, "disagree": 0}}, "r²SCAN against r²SCAN+rVV10": {"on_each_member's_sign": {"agree": 3, "disagree": 0}, "on_each_pair's_order": {"agree": 3, "disagree": 0}, "mean_difference": -0.76, "mean_absolute_difference_as_percent_of_the_mean_size": 14.7, "mean_absolute_difference_in_changes_between_members_as_percent_of_their_mean_size": 15.8}, "PBEsol against r²SCAN+rVV10": {"on_each_member's_sign": {"agree": 3, "disagree": 0}, "on_each_pair's_order": {"agree": 3, "disagree": 0}, "mean_difference": -0.157, "mean_absolute_difference_as_percent_of_the_mean_size": 3.0, "mean_absolute_difference_in_changes_between_members_as_percent_of_their_mean_size": 2.8}, "LDA against r²SCAN+rVV10": {"on_each_member's_sign": {"agree": 3, "disagree": 0}, "on_each_pair's_order": {"agree": 3, "disagree": 0}, "mean_difference": 0.403, "mean_absolute_difference_as_percent_of_the_mean_size": 7.8, "mean_absolute_difference_in_changes_between_members_as_percent_of_their_mean_size": 9.1}}}, {"quantity": "the tetragonal phase's static permittivity normal to the film, with its fourfold axis at about 55° to the film's normal", "methods_and_checks": ["DFT, for one domain at 0 K, from structures that the learned potential PET-MAD proposed. Each functional has its own relaxations. Against measurements, the static permittivity of stress-free cells in r²SCAN+rVV10 had errors of −31 to +145% (8 values) in HfO2 and its alloys and −11 to +27% (6 values) in ZrO2 and its alloys."], "members": [{"member": "HfO2", "note": "In every method the tetragonal cell has distorted with the cell's own period, and only 0% of the Hf and Zr that could have eight bonds keep them. That can halve its permittivity.", "r²SCAN+rVV10": 16.7, "r²SCAN": 16.9, "PBEsol": 17.4, "LDA": 17.0}, {"member": "ZrO2", "note": "In every method the tetragonal cell has distorted with the cell's own period, and only 13 to 53% of the Hf and Zr that could have eight bonds keep them. That can halve its permittivity.", "r²SCAN+rVV10": 24.0, "r²SCAN": 19.2, "PBEsol": 25.3, "LDA": 30.2}], "agreement": {"margin": 0.2, "all methods": {"on_each_member's_sign": {"agree": 2, "disagree": 0}, "on_each_pair's_order": {"agree": 1, "disagree": 0}}, "r²SCAN against r²SCAN+rVV10": {"on_each_member's_sign": {"agree": 2, "disagree": 0}, "on_each_pair's_order": {"agree": 1, "disagree": 0}, "mean_difference": -2.3, "mean_absolute_difference_as_percent_of_the_mean_size": 12.3, "mean_absolute_difference_in_changes_between_members_as_percent_of_their_mean_size": 68.5}, "PBEsol against r²SCAN+rVV10": {"on_each_member's_sign": {"agree": 2, "disagree": 0}, "on_each_pair's_order": {"agree": 1, "disagree": 0}, "mean_difference": 1.0, "mean_absolute_difference_as_percent_of_the_mean_size": 4.9, "mean_absolute_difference_in_changes_between_members_as_percent_of_their_mean_size": 8.2}, "LDA against r²SCAN+rVV10": {"on_each_member's_sign": {"agree": 2, "disagree": 0}, "on_each_pair's_order": {"agree": 1, "disagree": 0}, "mean_difference": 3.25, "mean_absolute_difference_as_percent_of_the_mean_size": 16.0, "mean_absolute_difference_in_changes_between_members_as_percent_of_their_mean_size": 80.8}}}]}